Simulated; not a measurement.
{"formula": "W2MoSe6", "space_group": "P-6m2", "property": "refractive index and optical absorption", "method": {"name": "r²SCAN+rVV10 by independent particles, moved to HSE06's gap, without excitons, local fields, phonons or spin–orbit coupling", "program": "dft", "known_error": "In our tests on 54 crystals with direct gaps over 1.2 eV, it missed the refractive index measured below the gap by 3% on average, while Abbe numbers were about a quarter too high, and absorption near the edge was often only half the measured."}, "notes": ["Local fields would lower the index and the absorption most for light polarised perpendicular to its layers. In our tests on four layered semiconductors, that index less the one within the layers was 0.2 to 0.6 too high, so a large birefringence may be half the real one, and a small one many times too small or of the wrong sign. If p, d or f levels of W form a band edge, spin–orbit coupling mixes them, which can brighten a weak or forbidden transition, though not one that parity forbids, and can shrink the spread between polarisations.", "The onsets share the error of HSE06's gap. In our tests on 150 semiconductors to which it gave 1 to 4 eV, HSE06 missed the measured gap by 0.3 eV on average, and was up to about 1 eV too narrow in ionic ones.", "The remaining notes are on the crystal's structure and ground state.", "The gap in r²SCAN+rVV10 is typically 20 to 30% too narrow, by our tests."], "caution": "Some of these results are doubtful; see the notes after them.", "values": {"refractive_index_at_long_wavelengths": 3.44, "electronic_permittivity": 11.8, "refractive_index_at_589_nm": 4.19, "refractive_index_at_589_nm_by_polarisation": {"across c": 4.62, "along c": 3.2}, "birefringence_at_long_wavelengths": 0.716, "birefringence_at_589_nm": 1.422, "abbe_number": null, "onset_of_direct_absorption_at_1_per_μm_eV": 1.91, "onset_above_band_gap_eV": 0.38, "onset_of_direct_absorption_at_10_per_μm_eV": 2.04, "direct_absorption_at_589_nm_per_μm": 13, "efficiency_of_an_ideal_solar_cell_0.5_μm_thick_by_direct_absorption_percent": 21.2}, "structure": {"cell": {"a": 3.301, "c": 20.302}, "sites": [["W", "2g", 0, 0, 0.3232], ["Mo", "1c", "1/3", "2/3", 0], ["Se", "2g", 0, 0, 0.0817], ["Se", "2h", "1/3", "2/3", 0.2412], ["Se", "2h", "1/3", "2/3", 0.4052]], "relaxed_in": "r²SCAN+rVV10", "starting_structure": "a calculated one from the Alexandria database"}, "ground_state": {"method": "r²SCAN+rVV10", "program": "dft", "energy_above_hull_meV_per_atom": 11, "magnetic_order": "none"}, "notes_on_the_results": {"notes": ["Every transition is moved up by 0.32 eV, which makes the least direct gap 1.68 eV, as in HSE06. The band gap in HSE06 is 1.53 eV, and without phonons nothing is absorbed between the two.", "The transition across r²SCAN+rVV10's least direct gap, at H, is weak: its Kane energy 2|p|²/m is 0.16 eV, as a mean over polarisations (0.24 across c and 0.00 along c). The first transition at that point whose mean Kane energy is 1 eV or more lies 0.29 eV higher.", "Some polarisation reaches 1 per μm at 1.90 eV, and at 2.60 eV all of them do, a spread of 0.70 eV. By axis, it is first reached at 1.90 eV across c and 2.60 eV along c.", "Up to 9 eV, the mean ε₂, smoothed, has peaks of 16 at 3.4 eV, 14 at 5.1 eV and 13 at 5.8 eV.", "Light of 589 nm lies above the direct gap, so the index there is the real part of a complex one, which we haven't tested and which can change fast with the wavelength. The mean index rises by 0.3535 from 656 to 486 nm, for an Abbe number of 9.0, which doesn't count, since the crystal absorbs at or near those wavelengths.", "Sunlight (AM1.5G) offers 28.0 mA/cm² above the band gap of 1.53 eV, of which a film 500 nm thick on a mirror, with no reflection at its front, absorbs 18.8 by direct transitions. With only the radiative loss of a perfect absorber with that gap, a film's efficiency would be 21.2%.", "Spin–orbit coupling, which is left out, narrows the least direct gap by 0.34 eV, and may move the onsets by as much. A solar cell's efficiency could be far from this one.", "The remaining notes are on the crystal's structure and ground state.", "The crystal lies 11 meV per atom above another structure of this formula, one from our own calculations in space group Cmcm."]}, "run_times": {"this_property": ["HSE06 single point with band energies (9 atoms, 128 k-points, bands at 3 k-points): 45 s on 16 vCPUs (AMD EPYC).", "r²SCAN+rVV10 single point with independent-particle optics, 2 runs (9 atoms, 162 k-points): 30 s (1 k-point for the optics, 29 empty bands) and 15 min (52 empty bands) on 4 vCPUs.", "Together these used 72 vCPU-minutes."]}}